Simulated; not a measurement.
{"formula": "CaRh4Si2", "space_group": "P4_2/mnm", "property": "electric field gradients and quadrupole couplings", "method": {"name": "r²SCAN", "program": "dft", "known_error": "In our tests on 74 crystals, 83 quadrupole couplings of various elements lay typically 10% from the measured ones, and within 25% four times in five, though small ones can be far off."}, "notes": ["The gradients are for atoms at rest. Vzz is the tensor's principal value of largest size. A coupling is the size of eQVzz/h, for the isotope's tabulated quadrupole moment Q (Stone, IAEA, INDC(NDS)-0833, 2021)."], "caution": "Some of these results are doubtful; see the notes after them.", "values": {"sites": {"Ca": {"Vzz_1e21_V_per_m2": -2.04, "asymmetry": 0.85, "Vzz_axis": "at right angles to c (towards a neighbouring Si)", "isotope": "43Ca", "quadrupole_coupling_size_MHz": 2.01, "highest_NQR_line_MHz": 0.398}, "Rh": {"Vzz_1e21_V_per_m2": -5.93, "asymmetry": 0.28}, "Si": {"Vzz_1e21_V_per_m2": 2.55, "asymmetry": 0.37}}}, "structure": {"cell": {"a": 7.594, "c": 3.749}, "sites": [["Ca", "2a", 0, 0, 0], ["Rh", "8i", 0.1659, 0.5738, 0], ["Si", "4f", 0.2706, 0.2706, 0]], "relaxed_in": "r²SCAN", "starting_structure": "a calculated one from the Alexandria database"}, "ground_state": {"method": "r²SCAN", "program": "dft", "energy_above_hull_meV_per_atom": 92, "magnetic_order": "none"}, "notes_on_the_results": {"notes": ["At Rh and Si, a coarser mesh of k-points may change the gradient by up to a quarter, or by 0.04 × 10²¹ V/m² where it is small.", "Where the asymmetry is near 1, Vzz's sign and axis say little."]}, "run_times": {"this_property": ["r²SCAN single point with electric field gradients (14 atoms, 882 k-points): 11 s on 16 vCPUs (Intel Xeon).", "r²SCAN single point with electric field gradients (14 atoms, 400 k-points): 13 s on 4 vCPUs (AMD EPYC).", "Together these used 3.8 vCPU-minutes."]}}